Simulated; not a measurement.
{"formula": "LaAc(BO3)2", "space_group": "C2/c", "property": "spin–orbit splittings at the band edges", "method": {"name": "r²SCAN with spin–orbit coupling", "program": "dft", "known_error": "In our tests on 11 semiconductors with no atom heavier than tellurium, r²SCAN's split-off energies were typically 5% under the measured ones (in Carrier and Wei, arXiv:cond-mat/0403409), while its gaps are usually too narrow, and its spin splittings have had only one test against measurement (Sakano et al., arXiv:1205.3005)."}, "notes": ["The bands, and so the gap, were made self-consistent with spin–orbit coupling, with no atom moved.", "The crystal has an inversion, which with time reversal keeps every level twofold, so no band's spins are split.", "Coordinates of k are in the reciprocal axes of the conventional cell.", "The remaining notes are on the crystal's structure and ground state.", "The gap in r²SCAN is typically 20 to 30% too narrow, by our tests."], "structure": {"cell": {"a": 8.592, "b": 9.926, "c": 6.813, "beta": 110.66}, "sites": [["La", "4e", 0, 0.0992, 0.25], ["Ac", "4e", 0, 0.6516, 0.25], ["B", "8f", 0.2431, 0.3862, 0.2138], ["O", "8f", 0.1026, 0.1189, 0.6294], ["O", "8f", 0.1572, 0.269, 0.1445], ["O", "8f", 0.1879, 0.4941, 0.6114]], "relaxed_in": "r²SCAN", "starting_structure": "a calculated one from the Alexandria database"}, "values": {"r²SCAN_gap_without_the_coupling_eV": 5.13, "r²SCAN_gap_with_the_coupling_eV": 5.14, "valence_top_at": "zone-boundary point k = (0, 1, 0)", "conduction_bottom_at": "Γ", "valence_spin_splitting_meV": 0, "valence_spin_splitting_coefficient_α_eV_Å": 0, "conduction_spin_splitting_meV": 0, "conduction_spin_splitting_coefficient_α_eV_Å": 0}, "ground_state": {"method": "r²SCAN", "program": "dft", "energy_above_hull_meV_per_atom": 31, "magnetic_order": "none"}, "notes_on_the_results": {"notes": ["Without the coupling, neither edge is a threefold level that lies clear of the other bands, so no split-off energy is given."]}, "run_times": {"this_property": ["r²SCAN+SOC single point with band energies (20 atoms, 45 k-points, with a search for the band edges over many further k-points): 7.5 min on 16 vCPUs (Intel Xeon)."]}}